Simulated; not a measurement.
{"formula": "Hf3TiO8", "space_group": "P-1", "property": "point defect", "of": {"defect": "interstitial Hf"}, "method": {"name": "DD-RSH-CAM supercell at one k-point, with the atoms relaxed from where r²SCAN left them after a search in PBEsol, and corrected for its size, with r²SCAN's changes of energy in a larger supercell of 192 atoms", "program": "VASP 6.6.1, with our DFT code for the band gap and the permittivities, and pydefect 0.10.1 for the correction", "known_error": "This sort of defect wasn't checked systematically, but donors' levels deeper than 0.1 eV were 0.4 eV from measured ones on average, and anion vacancies' 0.2 eV; those tests had no larger supercell and no relaxation in the hybrid."}, "notes": ["Charges from +4 to 0 were calculated, in a supercell of 96 atoms whose images lie 10.5 Å apart. There, at one mean-value k-point, away from Γ, VASP relaxed 82 defect structures with PBEsol, and then, with r²SCAN, the best at each charge that the defect held. A relaxation stops, often at its first step in the second functional, once it is predicted to gain under 4 meV more in the first or 8 meV in the second, and that gain is counted. One that runs out of steps may have up to 50 meV left. The size correction (after Kumagai and Oba) uses a static permittivity of 18 to 30 by axis.", "Only its likeliest places were calculated, so a lower one may have been missed.", "The remaining notes are on the crystal's structure and ground state.", "In a wide-gap oxide of Ti, V, Nb, Ta, Mo or W, the gap in r²SCAN is typically 0 to 15% below the measured edge of absorption, by our tests."], "caution": "Some of these results are doubtful; see the notes after them.", "values": {"stable_charges": null, "transition_levels": null}, "structure": {"cell": {"a": 5.044, "b": 5.26, "c": 10.203, "alpha": 90.66, "beta": 90.83, "gamma": 99.17}, "sites": [["Hf", "2i", 0.2154, 0.2859, 0.4804], ["Hf", "2i", 0.2183, 0.2916, 0.9786], ["Hf", "2i", 0.2201, 0.794, 0.7704], ["Ti", "2i", 0.2484, 0.7938, 0.2731], ["O", "2i", 0.0391, 0.0346, 0.6243], ["O", "2i", 0.0505, 0.0217, 0.1219], ["O", "2i", 0.0613, 0.533, 0.6248], ["O", "2i", 0.0633, 0.5293, 0.1342], ["O", "2i", 0.4273, 0.6471, 0.407], ["O", "2i", 0.426, 0.6567, 0.9168], ["O", "2i", 0.4337, 0.137, 0.3383], ["O", "2i", 0.4449, 0.16, 0.8323]], "relaxed_in": "r²SCAN", "starting_structure": "an ordered model of a disordered alloy, made by putting other elements into a structure from the Materials Project or the Crystallography Open Database and relaxing it with the learned potential PET-OMat"}, "ground_state": {"method": "r²SCAN", "program": "our DFT code", "energy_above_hull_meV_per_atom": 27, "magnetic_order": "none"}, "notes_on_the_results": {"notes": ["VASP then relaxed the perfect cell and six of the defect's structures in DD-RSH-CAM, on the same lattice. The perfect cell's atoms moved by up to 0.06 Å, which gained 0.26 eV, and the defect's structures were given the same moves beforehand. The valence-band top is the perfect cell's highest level, moved by r²SCAN's step from its k-point to the true top. The gap of 5.91 eV is DD-RSH-CAM's by our DFT code on r²SCAN's structure, plus the 0.22 eV by which relaxing widened it at the cell's k-point. These values leave out spin–orbit coupling, which hardly changes the ground state's gap. DD-RSH-CAM's share of exact exchange falls from 100% at short range to 20% at long range, which is the inverse of the crystal's electronic permittivity, and is half way between at 0.3 Å. Where a band edge is made of d levels whose shell isn't full, DD-RSH-CAM's gap can be far too wide: by 1 to 3 eV in the monoxides from MnO to NiO (Liu et al., 2020, J. Phys.: Condens. Matter 32, 015502). In our tests it is 0.7 eV too wide in TiO₂, whose shell is empty, and in LiCoO₂, whose cobalt has no moment, it is 6.5 eV where HSE06 gives 4.2.", "With r²SCAN, VASP also relaxed the states that are stable or nearly so in a larger supercell, of 192 atoms whose images lie 13.4 Å apart, and corrected them likewise. That changed their energies by +0.26 eV at +4, +0.20 eV at +3, +0.04 eV at +2 and −0.01 eV at +1. DD-RSH-CAM wasn't run in that cell, and its energies at those charges are given the same changes. A still larger cell might move a level by up to as much again, either way.", "Its levels in DD-RSH-CAM aren't settled, since not every run finished soundly.", "Counting from the valence-band top, the study from r²SCAN's energies, in HSE06's gap of 4.6 eV, has (+4/+3) at 1.80 eV; (+3/+2) at 3.29 eV; (+2/+1) at 4.11 eV; (+1/0) not settled. That puts (+4/+3) 2.79 eV, (+3/+2) 1.30 eV and (+2/+1) 0.48 eV below HSE06's conduction-band bottom.", "These further numbers aren't settled. By DD-RSH-CAM's own states, at +4, +3, +2, +1 and 0, (+4/+3) lies 2.38 eV above the valence-band top, and (+3/+1) lies 2.16 eV below the conduction-band bottom."]}, "run_times": {"this_property": ["Our DFT code, r²SCAN DFPT permittivity and Born charges with their ground state (24 atoms, 40 k-points, further k-points of its own for the field's response): 98 s on 4 vCPUs (Intel Xeon 6975P-C).", "Our DFT code, RPA@r²SCAN dielectric matrix at one q-point with its ground state (24 atoms, 4 k-points, 1,115 empty bands, 150 eV screening cutoff): 55 s on 16 vCPUs (Intel Xeon).", "Our DFT code, DD-RSH-CAM single point (24 atoms, 18 k-points): 69 s on 16 vCPUs (AMD EPYC).", "Our DFT code, DD-RSH-CAM's screened stand-in single point with band energies (24 atoms, 18 k-points, bands at 7 k-points): 3.4 min on 16 vCPUs (AMD EPYC).", "Our DFT code, r²SCAN single point (24 atoms, 40 k-points): 21 s on 4 vCPUs (Intel Xeon 6975P-C).", "Our DFT code, HSE06 single point with band energies (24 atoms, 18 k-points, bands at 7 k-points): 2.8 min on 16 vCPUs (AMD EPYC).", "Our DFT code, r²SCAN single point with band energies (24 atoms, 72 k-points, bands at 4 k-points): 32 s on 4 vCPUs (Intel Xeon 6975P-C).", "Our DFT code, r²SCAN DFPT Γ-point phonons, permittivity and Born charges with their ground state (24 atoms, 40 k-points, further k-points of its own for the field's response): 3.3 min on 16 vCPUs (Intel Xeon).", "pydefect, finite-size charge corrections, 71 runs: 2 to 4 s each on 4 vCPUs, summing to 2.8 min.", "Its runs, timed or not, include those on the perfect crystal, and the semilocal search for the defect's structures."]}}